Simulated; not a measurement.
{"formula": "Sb2TeS2", "space_group": "R3m", "property": "surface energy and band edges", "of": {"face": "(0 0 0 1)", "terminations": ["S, with Sb at 1.36 Å beneath it as cut", "Te, with Sb at 1.79 Å beneath it as cut"]}, "method": {"name": "r²SCAN+rVV10 on a slab", "program": "dft"}, "notes": ["The cut breaks no bond between nearest neighbours.", "The slab's two sides differ, so its energy and stress are their means, and any pair of numbers is in the order of the terminations.", "The slab is bare and stoichiometric. A learned potential (PET-OMat) chose its cut.", "The values leave out spin–orbit coupling.", "The remaining notes are on the crystal's structure and ground state.", "Without spin–orbit coupling, a narrow gap in r²SCAN+rVV10 of a compound of Sb, Te, Hg or Tl can be too wide as well as too narrow.", "With spin–orbit coupling a gap in r²SCAN+rVV10 is usually too narrow, so it needn't be nearer the real one than the gap without."], "caution": "Some of these results are doubtful; see the notes after them.", "values": {"mean_surface_energy_J_per_m2": null, "ionisation_energy_eV": null, "electron_affinity_eV": null}, "structure": {"cell": {"a": 4.026, "c": 28.719}, "sites": [["Sb", "3a", 0, 0, 0], ["Sb", "3a", 0, 0, 0.2121], ["Te", "3a", 0, 0, 0.3958], ["S", "3a", 0, 0, 0.6048], ["S", "3a", 0, 0, 0.8312]], "relaxed_in": "r²SCAN+rVV10", "starting_structure": "a calculated one from the Alexandria database", "slab": {"atoms": 15, "thickness_A": 28.7, "surface_cell": {"a": 4.03, "b": 4.03, "gamma": 120.0}}}, "ground_state": {"method": "r²SCAN+rVV10", "program": "dft", "energy_above_hull_meV_per_atom": 44, "magnetic_order": "none"}, "notes_on_the_results": {"notes": ["As cut, the slab seems to have an electric field inside, from a polar cut or from charge that passes between its sides, and it wasn't relaxed. Another termination of this face needn't have one. Such a field tilts a slab's levels, and makes its energy depend on its thickness. So its figures are unreliable, and none is given as a value."], "on_the_method": {"known_error": "None applies, since it gives no value."}}, "run_times": {"this_property": ["The learned potential PET-OMat, first guess at the structure, which DFT may not use (5 atoms): 7 s on 4 vCPUs (Intel Xeon).", "The learned potential PET-OMat, screening and relaxations of candidate slabs, 3 runs (at most 128 atoms): from 56 s (1 face) to 2.3 min (13 faces) on 16 vCPUs, summing to 4.6 min.", "r²SCAN+rVV10 single point, 2 runs: 24 s (15 atoms, 49 k-points, cell with vacuum) and 53 s (5 atoms, 1,372 k-points) on 4 vCPUs (Intel Xeon).", "r²SCAN+rVV10 single point, 3 runs (cell with vacuum): from 9 s (15 atoms, 196 k-points) to 93 s (45 atoms, 14 k-points) on 16 vCPUs, summing to 2.5 min.", "r²SCAN+rVV10 single point, 3 runs (5 atoms): from 12 s (196 k-points) to 26 s (294 k-points) on 4 vCPUs (Intel Xeon), summing to 60 s.", "r²SCAN+rVV10 single point with band energies, 2 runs (5 atoms, bands at 1 k-point): 8 s (147 k-points) and 8 s (121 k-points) on 4 vCPUs (Intel Xeon).", "HSE06 single point with band energies (5 atoms, 121 k-points, bands at 6 k-points): 46 s on 16 vCPUs (Intel Xeon).", "Together these used 2.3 vCPU-hours.", "These runs were for 3 cuts of its faces together."]}}